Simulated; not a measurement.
{"formula": "Cr2Cu2As3O", "space_group": "P4/nmm", "property": "orbital make-up of the electronic states", "method": {"name": "r²SCAN+rVV10, with Löwdin's projections of the states", "program": "our DFT code", "known_error": "In our tests on 61 crystals, our DFT code and VASP agreed within 0.05 eV on a centre and 1 point on a share nine times in ten, but another choice of orbitals often changes a share by 10 to 60% of itself, and typically moves a centre by 0.1 eV, or by 0.3 for an early metal's d and 0.7 for a metal's p."}, "notes": ["Our DFT code projects the states on free atoms' orbitals, made orthogonal by Löwdin's method, and our own script averages over energy, so counts and shares are approximate.", "A shell's centre is the mean energy of the middle 80% of its filled states, over all its element's atoms, and its marks are the means around their 10% and 90% points. Its count includes its share of the bonds, so a formally empty shell has one too.", "What a shell has below the lowest energy that is counted, as in the 2s bands of N, O and F, is left out, so its count can be short.", "Energies are from the Fermi level, and states are counted down to −12 eV, or −17 for As 4s. A shell may have gaps between its marks, so its centre is a mean and needn't be a level. Weight in a distant band can pull a mark far out, and the centre too.", "Densities of states are of both spins, and are converged to about 5%, except beside narrow peaks and in dips. Those at the Fermi level are averaged over about 0.1 eV, so beside a steep edge they take in its tail.", "The rest of the states lies in shells that aren't named, such as most elements' outer s, or in no orbital, as between the atoms. Most metals' empty p shells aren't projected on, so their neighbours' counts and shares take in part of that weight.", "The remaining notes are on the crystal's structure and ground state.", "r²SCAN+rVV10 can give a metal moments that are too large, or that the real one lacks, and can choose the wrong order."], "caution": "The crystal's structure or ground state is in some doubt; see the notes after the results.", "values": {"filled_shells": {"Cr 3d": {"electrons_per_atom": 4.7, "centre_eV": -2.33, "lower_mark_eV": -6.2, "upper_mark_eV": -0.7}, "Cu 3d": {"electrons_per_atom": 9.7, "centre_eV": -3.42, "lower_mark_eV": -4.7, "upper_mark_eV": -2.0}, "As 4s": {"electrons_per_atom": 1.8, "centre_eV": -11.09, "lower_mark_eV": -13.2, "upper_mark_eV": -4.0}, "As 4p": {"electrons_per_atom": 3.6, "centre_eV": -3.67, "lower_mark_eV": -6.3, "upper_mark_eV": -0.8}, "O 2p": {"electrons_per_atom": 5.0, "centre_eV": -6.11, "lower_mark_eV": -7.7, "upper_mark_eV": -3.3}}, "states_at_the_fermi_level_per_eV_per_atom": 0.38, "mean_states_per_eV_per_atom_in_ranges_from_the_fermi_level": {"−1.5 to 0 eV": 0.59, "−0.3 to 0 eV": 0.4, "0 to 0.3 eV": 0.42, "0 to 1.5 eV": 0.34}, "shares_at_the_fermi_level_percent": {"As 4p": 48, "Cr 3d": 29, "Cu 3d": 11, "As 4s": 5, "O 2p": 1, "the rest": 6}, "states_at_the_fermi_level_per_eV_per_atom_of_its_element": {"Cr 3d": 0.44, "Cu 3d": 0.17, "As 4s": 0.047, "As 4p": 0.49, "O 2p": 0.032}}, "structure": {"origin_choice": 2, "cell": {"a": 3.831, "c": 17.221}, "sites": [["Cr", "2c", 0.25, 0.25, 0.117], ["Cr", "2c", 0.25, 0.25, 0.4734], ["Cu", "4f", 0.75, 0.25, 0.2477], ["As", "2a", 0.75, 0.25, 0], ["As", "2c", 0.25, 0.25, 0.3308], ["As", "2c", 0.25, 0.25, 0.8428], ["O", "2b", 0.75, 0.25, 0.5]], "relaxed_in": "r²SCAN+rVV10", "starting_structure": "a calculated one, made by putting other elements into a structure from the Materials Project or the Crystallography Open Database and relaxing it with the learned potential PET-OMat"}, "ground_state": {"method": "r²SCAN+rVV10", "program": "our DFT code", "energy_above_hull_meV_per_atom": 224, "magnetic_order": "antiferromagnetic"}, "notes_on_the_results": {"notes": ["Within 1.5 eV of the Fermi level the density of states, per eV and atom and averaged over about 0.1 eV, is highest (1.15) at the lower end of that range. Within 1.5 eV of the Fermi level it is lowest (0.25) at +0.90 eV.", "The remaining notes are on the crystal's structure and ground state.", "The crystal's relaxation moved far from the starting structure.", "The crystal's strongest bonds, judged by their lengths, formed layers before its relaxation, and now form a three-dimensional network."]}, "run_times": {"this_property": ["Our DFT code, r²SCAN+rVV10 single point with density of states (32 atoms, 243 k-points, 867-point k-mesh for the density of states, spin-polarised): 2.8 min on 16 vCPUs (AMD EPYC)."]}}